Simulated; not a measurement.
{"formula": "La3ONS2", "space_group": "C2/m", "property": "Seebeck coefficient against doping and temperature", "of": {"carriers": "holes"}, "method": {"name": "Boltzmann equation at a constant relaxation time, on HSE06's bands with spin–orbit coupling, as our own script fitted them to its levels and r²SCAN's", "program": "The DFT code and BoltzTraP2 26.3.1", "known_error": "In our only tests with gaps over 1 eV in r²SCAN, on three oxides and TiCoSb, whose gaps reach 2.2 eV, it fell short of all 14 measured coefficients, typically by a third. Our checks add no k-points between the lines that a note describes, so a value can occasionally be off by several times what they show, above all where many bands cross near an edge, as in a supercell."}, "notes": ["Each mass is that of one parabolic band with as many holes and the same conductivity or Seebeck coefficient.", "The values without an axis are for grains of all orientations side by side. In so low a symmetry the axes are the conductivity's principal ones, which are found anew at each doping and temperature.", "While one sign of carrier conducts, the coefficient depends on how the relaxation time changes with energy, and not on its length. The second set of values has scattering in proportion to the density of states, which in doped crystals missed measurements by more, nearly always falling short, and sometimes had the wrong sign.", "Doping only moves the Fermi level in the static crystal's bands, which is crude at 10²¹ per cm³. Phonon drag and polarons are left out, and whether the crystal can be so doped or so heated isn't calculated.", "The remaining notes are on the crystal's structure and ground state.", "The gap in r²SCAN is typically 20 to 30% too narrow, by our tests."], "caution": "Some of these results are doubtful; see the notes after them.", "values": {"net_doping_per_cm3": [1e+18, 1e+19, 1e+20, 1e+21], "seebeck_coefficient_microvolt_per_K": {"300 K": [721, 523, 326, 140], "600 K": [785, 587, 388, 191], "900 K": [813, 614, 416, 216]}, "seebeck_coefficient_with_scattering_by_density_of_states_microvolt_per_K": {"300 K": [674, 476, 281, 111], "600 K": [767, 569, 372, 183], "900 K": [806, 608, 410, 214]}, "seebeck_coefficient_by_axis_microvolt_per_K": {"best conducting": {"300 K": [746, 547, 350, 162], "600 K": [797, 599, 400, 200], "900 K": [813, 615, 416, 214]}, "second": {"300 K": [694, 496, 298, 104], "600 K": [754, 555, 357, 161], "900 K": [799, 601, 403, 211]}, "third": {"300 K": [698, 500, 303, 123], "600 K": [793, 595, 397, 208], "900 K": [834, 636, 438, 239]}}, "conductivity_over_relaxation_time_1e18_per_ohm_m_s": {"300 K": [0.0078, 0.078, 0.77, 6.7], "600 K": [0.0059, 0.059, 0.59, 5.4], "900 K": [0.0048, 0.048, 0.48, 4.5]}, "conductivity_over_relaxation_time_by_axis_1e18_per_ohm_m_s": {"best conducting": {"300 K": [0.012, 0.12, 1.2, 12], "600 K": [0.011, 0.11, 1.1, 10], "900 K": [0.009, 0.09, 0.89, 8.5]}, "second": {"300 K": [0.0082, 0.081, 0.79, 6.0], "600 K": [0.0048, 0.048, 0.47, 4.0], "900 K": [0.0035, 0.035, 0.34, 3.1]}, "third": {"300 K": [0.0033, 0.033, 0.32, 2.4], "600 K": [0.0023, 0.023, 0.23, 2.1], "900 K": [0.002, 0.02, 0.2, 1.9]}}, "fermi_level_below_the_valence_band_top_eV": {"300 K": [-0.15, -0.09, -0.03, 0.04], "600 K": [-0.37, -0.25, -0.13, 0.0], "900 K": [-0.59, -0.42, -0.24, -0.04]}, "conductivity_mass_in_electron_masses": {"300 K": [3.6, 3.6, 3.7, 4.2], "600 K": [4.8, 4.8, 4.8, 5.2], "900 K": [5.8, 5.8, 5.9, 6.2]}, "seebeck_mass_in_electron_masses": {"300 K": [5.8, 5.8, 5.8, 5.5], "600 K": [4.8, 4.8, 4.8, 4.4], "900 K": [4.0, 3.9, 3.9, 3.7]}, "highest_power_factor_over_relaxation_time_1e10_W_per_m_K2_s": {"300 K": 14, "600 K": 20, "900 K": 21}, "doping_at_that_power_factor_per_cm3": {"300 K": 7e+20, "600 K": 1e+21, "900 K": 1e+21}, "seebeck_coefficient_at_that_power_factor_microvolt_per_K": {"300 K": 171, "600 K": 191, "900 K": 216}, "gap_of_these_bands_eV": 2.92}, "structure": {"cell": {"a": 15.88, "b": 4.091, "c": 10.07, "beta": 97.78}, "sites": [["La", "4i", 0.0447, 0, 0.2696], ["La", "4i", 0.2014, 0, 0.6706], ["La", "4i", 0.3854, 0, 0.0481], ["O", "4i", 0.4663, 0, 0.8565], ["N", "4i", 0.1013, 0, 0.8105], ["S", "4i", 0.2108, 0, 0.1552], ["S", "4i", 0.369, 0, 0.5235]], "relaxed_in": "r²SCAN", "starting_structure": "a calculated one, made by putting other elements into a structure from the Materials Project or the Crystallography Open Database and relaxing it with the learned potential PET-OMat"}, "ground_state": {"method": "r²SCAN", "program": "dft", "energy_above_hull_meV_per_atom": 4, "magnetic_order": "none"}, "notes_on_the_results": {"notes": ["The bands are r²SCAN's, corrected by a fit to HSE06's own levels at 36 k-points. Near the edges the fit misses a point that is left out of it by about 4 meV, on average.", "The bands have a gap of 2.92 eV, against a gap of 2.27 eV in r²SCAN with spin–orbit coupling. HSE06 places f bands only roughly, so these results would be unreliable if the narrow f bands of La lay near a band edge, which this calculation doesn't tell.", "Within 0.3 eV of their top, the valence bands have maxima at the zone-boundary point k = (1, 0, 0) (one valley), at a point near k = (0, 0.46, 0) (2 valleys, 0.01 eV lower), at a point near k = (0, 0.52, 0) (2 valleys, 0.09 eV lower) and at Γ (one valley, 0.13 eV lower). Here k is in the reciprocal axes of the conventional cell. Valleys with a barrier of under 15 meV between them count as one. Where two bands cross, the interpolation can make the crossing look like a valley.", "The sums count the calculated bands' states within 1.2 eV of the band edges, with BoltzTraP2's limit on the Fermi function's argument (fd._FD_XMAX) set to 60. For the second set, our script finds the mean squared velocity at each energy in bins of 0.005 meV, on up to eight randomly shifted k-meshes.", "BoltzTraP2 interpolated the bands from 509 k-points that symmetry leaves distinct, and misses further points near the edges by about 1 meV. The crystal's lattice planes lie up to 10.0 Å apart, so each k-point near a band edge was put on a line of 12 across the zone, at right angles to those planes. As a check, the sums were repeated with lines of half as many, and with a Fourier series that is smoother from one line to the next, each time with other random shifts. That changes the given tables of Seebeck coefficients and conductivities by 2% or less, with a coefficient's size taken as at least 86 μV/K and at most 500.", "The highest power factor is sought among the dopings of 10¹⁷ to 10²¹ per cm³ that give the coefficient the carriers' own sign, and leave the Fermi level within 0.5 eV of the gap. At 600 and 900 K it is still rising at one of those limits."]}, "run_times": {"this_property": ["r²SCAN+SOC single point with band energies, 6 runs (14 atoms, 36 k-points): from 15 s (bands at 10 k-points) to 54 s (bands at 72 k-points) on 16 vCPUs (AMD EPYC), summing to 3.1 min.", "Gaussian-process model of a hybrid's correction to the bands, 3 runs: 2 s each on 4 vCPUs (AMD EPYC), summing to 6 s.", "HSE06+SOC single point with band energies, 2 runs (14 atoms, 15 k-points, light settings): 2.4 min (bands at 12 k-points) and 2.6 min (bands at 18 k-points) on 16 vCPUs (AMD EPYC).", "r²SCAN+SOC single point with band energies, 3 runs (14 atoms, 36 k-points): from 66 s (bands at 113 k-points) to 2.6 min (bands at 112 k-points) on 16 vCPUs (Intel Xeon), summing to 5.8 min.", "BoltzTraP2, band interpolation and Boltzmann transport, 3 runs (14 atoms, 13 bands): from 14 s (290 irreducible k-points) to 20 s (509 irreducible k-points) on 4 vCPUs (AMD EPYC), summing to 53 s.", "BoltzTraP2, band interpolation and search for valleys (14 atoms, 13 bands, 178 irreducible k-points): 3 s on 4 vCPUs (AMD EPYC).", "Together these used 3.8 vCPU-hours."]}}